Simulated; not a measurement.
{"material": "P4/nmm ZrSiS(001) on Pm-3n Nb₃Sn(100)", "family": "joints between two conductors", "design": {"substrate": "Nb3Sn", "film": "ZrSiS", "fit": 1}, "method": "One abrupt interface between two stoichiometric slabs in vacuum, at 0 K, with the film strained to the substrate. Indices are on the axes of each space group's standard setting. Each crystal was relaxed beforehand in r²SCAN+rVV10 in VASP. The learned potential PET-MAD ranked its faces and endings, and with D3 chose the arrangement, and but for magnetic metals and some other magnets set the film's thinning and inner displacements and each slab's far face, which DFT holds as they are. r²SCAN+rVV10 in our DFT code (PAW, 480 eV, dipole correction) relaxed up to 6 Å on each side of the interface, and the same atoms of each slab alone, for up to three pairs of endings. The values are those of the pair with the highest work of separation less the cost of its two cuts, which is the potential's less what the bare slabs gain in DFT.", "check_against_measurements": {"summary": "The works were compared with published values for 30 pairs. The 6 pairs of solid elements, whose values rest on estimated surface energies, were 0.27 J/m² off (root mean square), but the 24 of a metal on a carbide, nitride or boride, mostly measured as liquid drops and then raised by 28% (the median by which the solid metals' calculated surface energies exceed their liquids' measured surface tensions), were 1.3 J/m² too high on average, and their differences hardly beat predicting none (1.15 against 1.26 J/m²). The work functions of 41 faces, nearly all of elements, were 0.31 eV off, and 0.11 eV too low on average. Works between other compounds, and the distance, are unchecked. About a fifth of the library was added after this comparison: most of its magnets, ordered alloys and semimetals, every crystal of over 24 atoms, and those with Pr, Nd or a noble gas.", "properties": {"work of separation": {"bar": "missed, with an error in a change of 1.18 J/m², against a bar of 0.45 and 1.44 for predicting no change", "least_change_taken_as_resolved": "1.45 J/m²"}, "contact potential": {"bar": "missed, with an error in a change of 0.41 eV, against a bar of 0.30 and 0.82 for predicting no change", "least_change_taken_as_resolved": "0.45 eV"}}}, "warnings": ["Nothing tests how far the two crystals would react in time, or whether this interface could be grown. Other faces, endings or oxygen contents can give very different values."], "caution": "Some of these results are doubtful; see the notes after them.", "substrate": {"formula": "Nb3Sn", "space_group": "Pm-3n", "lattice_lengths_A": [5.291, 5.291, 5.291], "face": "(100)", "cells_in_the_ending": 1, "outer_planes_before_relaxing": "Nb, Nb₂Sn at 1.3 Å, Nb at 2.6 Å", "on_the_relaxed_bare_face": "each element's outermost atom lies at a depth of 0.0 Å for Nb and 1.0 Å for Sn", "bare_work_function_eV": 3.66}, "film": {"formula": "ZrSiS", "space_group": "P4/nmm", "lattice_lengths_A": [3.544, 3.544, 8.116], "face": "(001)", "cells_in_the_ending": 1, "outer_planes_before_relaxing": "S, Zr at 0.9 Å", "on_the_relaxed_bare_face": "each element's outermost atom lies at a depth of 0.0 Å for S, 1.0 Å for Zr and 3.1 Å for Si", "note": "The lattice lengths are the unstrained crystal's, and the bare levels the strained film's.", "bare_work_function_eV": 4.8}, "fit": "9 cells of ZrSiS(001) on 4 of Nb₃Sn(100), with [010] along [010], in 112.0 Å² and 188 atoms; the film is strained by −0.5% and −0.5% in the plane and +0.6% along its normal", "values": {"work_of_separation_J_per_m2": 1.47, "shortest_distance_across_A": 2.31, "contact_potential_eV": 1.14}, "standard_errors": {}, "definitions": {"work_of_separation_J_per_m2": "The energy to part the interface into two relaxed slabs, with the film still strained.", "shortest_distance_across_A": "The shortest distance between an atom of the substrate and one of the film.", "contact_potential_eV": "The film's work function less the substrate's, on the bare faces that join."}, "search": ["the learned potential PET-MAD, with D3's dispersion, relaxed 32 placings of 2 pairs of endings, and has a work of separation of 1.76 J/m² for this one", "Nb₃Sn ends, before relaxing and in one cell of its face, in Nb, Nb₂Sn at 1.3 Å, Nb at 2.6 Å", "ZrSiS ends, before relaxing and in one cell of its face, in S, Zr at 0.9 Å"], "other_endings": ["in the same DFT with Nb₃Sn ending in Nb₂Sn, Nb at 1.3 Å, Nb₂Sn at 2.6 Å, which ranks 0.13 J/m² behind: contact potential +0.66 eV and work of separation 1.40 J/m², with a bare work function of 4.14 eV for Nb₃Sn and S–Nb nearest across (its joined cell's furthest atom, of S, moved 0.31 Å)"], "bonding": "shortest distance across 2.31 Å (S–Nb, the film's atom first); contacts within 1.17 times their covalent radii and 0.7 Å of both atoms' shortest: S–Nb 15.2 per nm² at 2.31–3.12 Å, Zr–Nb 0.9 per nm² at 2.77 Å", "structure": {"cell_A": [[10.582, 0.0, 0.0], [0.0, 10.582, 0.0], [0.0, 0.0, 40.96]], "symbols": "Nb Nb Sn Nb Nb Nb Sn Nb Nb Nb Sn Nb Nb Nb Sn Nb Nb Nb Sn Nb Nb Nb Sn Nb Nb Nb Sn Nb Nb Nb Sn Nb Nb Nb Sn Nb Nb Nb Sn Nb Nb Nb Sn Nb Nb Nb Sn Nb Nb Nb Sn Nb Nb Nb Sn Nb Nb Nb Sn Nb Nb Nb Sn Nb Nb Nb Sn Nb Nb Nb Sn Nb Nb Nb Sn Nb Nb Nb Sn Nb S Zr Si Si Zr S S Zr Si Si Zr S S Zr Si Si Zr S S Zr Si Si Zr S S Zr Si Si Zr S S Zr Si Si Zr S S Zr Si Si Zr S S Zr Si Si Zr S S Zr Si Si Zr S S Zr Si Si Zr S S Zr Si Si Zr S S Zr Si Si Zr S S Zr Si Si Zr S S Zr Si Si Zr S S Zr Si Si Zr S S Zr Si Si Zr S S Zr Si Si Zr S S Zr Si Si Zr S", "substrate_atoms": 80, "positions_from_the_learned_potential_A": [[1.24, 10.57, 6.83], [4.04, 10.57, 6.84], [2.64, 2.64, 6.53], [10.58, 2.64, 7.86], [2.64, 1.32, 9.23], [2.64, 3.97, 9.23], [0.0, 10.58, 9.38], [10.58, 2.64, 10.58], [1.32, 0.0, 11.92], [3.97, 0.0, 11.92], [2.65, 2.65, 11.92], [10.58, 2.64, 13.2], [2.65, 1.31, 14.53], [2.65, 3.98, 14.53], [10.58, 10.58, 14.53], [10.58, 2.64, 15.75], [1.26, 0.03, 17.17], [4.02, 10.56, 17.39], [2.66, 2.65, 17.1], [0.01, 2.66, 18.17], [1.24, 5.28, 6.83], [4.04, 5.28, 6.84], [2.64, 7.93, 6.53], [10.58, 7.93, 7.86], [2.64, 6.61, 9.23], [2.64, 9.26, 9.23], [0.0, 5.29, 9.38], [10.58, 7.93, 10.58], [1.32, 5.29, 11.92], [3.97, 5.29, 11.92], [2.65, 7.94, 11.92], [10.58, 7.94, 13.23], [2.65, 6.62, 14.58], [2.64, 9.25, 14.58], [10.58, 5.3, 14.53], [10.58, 7.94, 15.82], [1.25, 5.26, 17.18], [4.02, 5.32, 17.39], [2.61, 7.94, 17.18], [10.58, 7.94, 18.33], [6.53, 10.57, 6.83], [9.33, 10.57, 6.84], [7.93, 2.64, 6.53], [5.29, 2.64, 7.86], [7.94, 1.32, 9.23], [7.93, 3.97, 9.23], [5.29, 10.58, 9.38], [5.29, 2.64, 10.58], [6.61, 0.0, 11.92], [9.26, 0.0, 11.92], [7.94, 2.65, 11.92], [5.29, 2.64, 13.25], [7.92, 1.31, 14.54], [7.92, 3.98, 14.54], [5.29, 10.57, 14.62], [5.29, 2.64, 15.87], [6.55, 10.56, 17.39], [9.34, 0.03, 17.2], [7.92, 2.65, 17.12], [5.29, 2.67, 18.42], [6.53, 5.28, 6.83], [9.33, 5.28, 6.84], [7.93, 7.93, 6.53], [5.29, 7.93, 7.86], [7.94, 6.61, 9.23], [7.93, 9.26, 9.23], [5.29, 5.29, 9.38], [5.29, 7.93, 10.58], [6.61, 5.29, 11.92], [9.26, 5.29, 11.92], [7.94, 7.94, 11.92], [5.29, 7.93, 13.24], [7.93, 6.62, 14.58], [7.93, 9.25, 14.58], [5.29, 5.31, 14.63], [5.29, 7.94, 15.98], [6.55, 5.32, 17.39], [9.34, 5.27, 17.19], [7.97, 7.94, 17.18], [5.29, 7.95, 18.43], [5.27, 4.41, 34.43], [7.04, 6.18, 33.46], [5.27, 6.18, 31.3], [7.04, 4.41, 31.3], [5.27, 4.41, 29.14], [7.04, 6.18, 28.24], [5.27, 4.41, 26.24], [7.04, 6.18, 25.35], [5.27, 6.17, 23.21], [7.03, 4.42, 23.2], [5.27, 4.44, 21.05], [6.95, 6.17, 19.89], [8.8, 4.41, 34.43], [10.56, 6.18, 33.46], [8.8, 6.18, 31.3], [10.56, 4.41, 31.3], [8.8, 4.41, 29.14], [10.56, 6.18, 28.24], [8.8, 4.41, 26.24], [10.56, 6.18, 25.35], [8.8, 6.19, 23.15], [10.56, 4.43, 23.18], [8.76, 4.43, 21.03], [10.56, 5.98, 19.8], [1.75, 4.41, 34.43], [3.51, 6.18, 33.46], [1.74, 6.18, 31.3], [3.51, 4.41, 31.3], [1.75, 4.41, 29.14], [3.51, 6.18, 28.24], [1.75, 4.41, 26.24], [3.51, 6.18, 25.35], [1.75, 6.19, 23.15], [3.51, 4.42, 23.2], [1.79, 4.43, 21.02], [3.6, 6.17, 19.89], [5.27, 0.89, 34.43], [7.04, 2.65, 33.46], [5.27, 2.65, 31.3], [7.04, 0.89, 31.3], [5.27, 0.88, 29.14], [7.04, 2.65, 28.24], [5.27, 0.88, 26.24], [7.04, 2.65, 25.35], [5.27, 2.65, 23.2], [7.03, 0.87, 23.19], [5.27, 0.86, 21.05], [7.0, 2.65, 20.2], [8.8, 0.89, 34.43], [10.56, 2.65, 33.46], [8.8, 2.65, 31.3], [10.56, 0.89, 31.3], [8.8, 0.88, 29.14], [10.56, 2.65, 28.24], [8.8, 0.88, 26.24], [10.56, 2.65, 25.35], [8.79, 2.65, 23.19], [10.56, 0.87, 23.18], [8.76, 0.86, 21.03], [10.56, 2.65, 20.49], [1.75, 0.89, 34.43], [3.51, 2.65, 33.46], [1.74, 2.65, 31.3], [3.51, 0.89, 31.3], [1.75, 0.88, 29.14], [3.51, 2.65, 28.24], [1.75, 0.88, 26.24], [3.51, 2.65, 25.35], [1.76, 2.65, 23.19], [3.51, 0.87, 23.19], [1.79, 0.87, 21.02], [3.55, 2.65, 20.19], [5.27, 7.94, 34.43], [7.04, 9.71, 33.46], [5.27, 9.7, 31.3], [7.04, 7.94, 31.3], [5.27, 7.94, 29.14], [7.04, 9.7, 28.24], [5.27, 7.94, 26.24], [7.04, 9.7, 25.35], [5.27, 9.7, 23.21], [7.06, 7.94, 23.18], [5.27, 7.94, 21.15], [6.95, 9.71, 19.89], [8.8, 7.94, 34.43], [10.56, 9.71, 33.46], [8.8, 9.7, 31.3], [10.56, 7.94, 31.3], [8.8, 7.94, 29.14], [10.56, 9.7, 28.24], [8.8, 7.94, 26.24], [10.56, 9.7, 25.35], [8.8, 9.69, 23.15], [10.56, 7.94, 23.12], [8.79, 7.94, 20.95], [10.56, 9.89, 19.81], [1.75, 7.94, 34.43], [3.51, 9.71, 33.46], [1.74, 9.7, 31.3], [3.51, 7.94, 31.3], [1.75, 7.94, 29.14], [3.51, 9.7, 28.24], [1.75, 7.94, 26.24], [3.51, 9.7, 25.35], [1.74, 9.69, 23.15], [3.49, 7.94, 23.18], [1.76, 7.94, 20.95], [3.6, 9.71, 19.89]], "relaxed_positions_A": [[1.24, 10.57, 6.83], [4.04, 10.57, 6.84], [2.64, 2.64, 6.53], [10.58, 2.64, 7.86], [2.64, 1.32, 9.23], [2.64, 3.97, 9.23], [0.0, 10.58, 9.38], [10.58, 2.64, 10.58], [1.32, 0.0, 11.92], [3.97, 0.0, 11.92], [2.65, 2.65, 11.92], [10.58, 2.64, 13.21], [2.65, 1.32, 14.53], [2.65, 3.97, 14.53], [10.58, 10.58, 14.54], [10.58, 2.64, 15.79], [1.25, 0.02, 17.18], [4.01, 10.58, 17.38], [2.64, 2.65, 17.14], [-0.0, 2.66, 18.26], [1.24, 5.28, 6.83], [4.04, 5.28, 6.84], [2.64, 7.93, 6.53], [10.58, 7.93, 7.86], [2.64, 6.61, 9.23], [2.64, 9.26, 9.23], [0.0, 5.29, 9.38], [10.58, 7.93, 10.58], [1.32, 5.29, 11.92], [3.97, 5.29, 11.92], [2.65, 7.94, 11.92], [10.58, 7.93, 13.23], [2.64, 6.62, 14.55], [2.64, 9.26, 14.55], [10.58, 5.29, 14.54], [10.58, 7.94, 15.83], [1.25, 5.27, 17.18], [4.01, 5.3, 17.4], [2.62, 7.94, 17.16], [10.58, 7.94, 18.33], [6.53, 10.57, 6.83], [9.33, 10.57, 6.84], [7.93, 2.64, 6.53], [5.29, 2.64, 7.86], [7.94, 1.32, 9.23], [7.93, 3.97, 9.23], [5.29, 10.58, 9.38], [5.29, 2.64, 10.58], [6.61, 0.0, 11.92], [9.26, 0.0, 11.92], [7.94, 2.65, 11.92], [5.29, 2.65, 13.26], [7.93, 1.32, 14.53], [7.93, 3.97, 14.53], [5.29, 10.57, 14.63], [5.29, 2.64, 15.88], [6.56, 10.58, 17.39], [9.34, 0.02, 17.19], [7.94, 2.65, 17.14], [5.29, 2.66, 18.42], [6.53, 5.28, 6.83], [9.33, 5.28, 6.84], [7.93, 7.93, 6.53], [5.29, 7.93, 7.86], [7.94, 6.61, 9.23], [7.93, 9.26, 9.23], [5.29, 5.29, 9.38], [5.29, 7.93, 10.58], [6.61, 5.29, 11.92], [9.26, 5.29, 11.92], [7.94, 7.94, 11.92], [5.29, 7.93, 13.23], [7.93, 6.62, 14.55], [7.93, 9.25, 14.55], [5.29, 5.3, 14.64], [5.29, 7.94, 15.95], [6.56, 5.29, 17.4], [9.33, 5.28, 17.19], [7.96, 7.94, 17.16], [5.28, 7.94, 18.45], [5.28, 4.42, 34.52], [7.04, 6.18, 33.55], [5.28, 6.18, 31.39], [7.04, 4.42, 31.39], [5.28, 4.41, 29.23], [7.04, 6.18, 28.33], [5.28, 4.41, 26.33], [7.04, 6.18, 25.43], [5.28, 6.17, 23.28], [7.04, 4.42, 23.26], [5.28, 4.45, 21.12], [6.95, 6.17, 19.92], [8.81, 4.42, 34.52], [10.57, 6.18, 33.55], [8.8, 6.18, 31.39], [10.57, 4.42, 31.39], [8.81, 4.41, 29.23], [10.57, 6.18, 28.33], [8.81, 4.41, 26.33], [10.57, 6.18, 25.43], [8.81, 6.19, 23.22], [10.57, 4.43, 23.25], [8.77, 4.43, 21.09], [10.57, 6.05, 19.92], [1.75, 4.42, 34.52], [3.52, 6.18, 33.55], [1.75, 6.18, 31.39], [3.51, 4.42, 31.39], [1.75, 4.41, 29.23], [3.52, 6.18, 28.33], [1.75, 4.41, 26.33], [3.52, 6.18, 25.43], [1.75, 6.19, 23.22], [3.52, 4.42, 23.26], [1.79, 4.43, 21.09], [3.61, 6.17, 19.92], [5.28, 0.89, 34.52], [7.04, 2.65, 33.55], [5.28, 2.65, 31.39], [7.04, 0.89, 31.39], [5.28, 0.89, 29.23], [7.04, 2.65, 28.33], [5.28, 0.89, 26.33], [7.04, 2.65, 25.43], [5.28, 2.65, 23.27], [7.04, 0.87, 23.26], [5.28, 0.85, 21.12], [6.99, 2.65, 20.25], [8.81, 0.89, 34.52], [10.57, 2.65, 33.55], [8.8, 2.65, 31.39], [10.57, 0.89, 31.39], [8.81, 0.89, 29.23], [10.57, 2.65, 28.33], [8.81, 0.89, 26.33], [10.57, 2.65, 25.43], [8.79, 2.65, 23.27], [10.57, 0.87, 23.25], [8.77, 0.86, 21.09], [10.57, 2.65, 20.57], [1.75, 0.89, 34.52], [3.52, 2.65, 33.55], [1.75, 2.65, 31.39], [3.51, 0.89, 31.39], [1.75, 0.89, 29.23], [3.52, 2.65, 28.33], [1.75, 0.89, 26.33], [3.52, 2.65, 25.43], [1.77, 2.65, 23.26], [3.52, 0.87, 23.26], [1.79, 0.87, 21.09], [3.57, 2.65, 20.24], [5.28, 7.94, 34.52], [7.04, 9.71, 33.55], [5.28, 9.7, 31.39], [7.04, 7.94, 31.39], [5.28, 7.94, 29.23], [7.04, 9.7, 28.33], [5.28, 7.94, 26.33], [7.04, 9.7, 25.43], [5.28, 9.71, 23.28], [7.07, 7.94, 23.25], [5.28, 7.94, 21.22], [6.96, 9.72, 19.92], [8.81, 7.94, 34.52], [10.57, 9.71, 33.55], [8.8, 9.7, 31.39], [10.57, 7.94, 31.39], [8.81, 7.94, 29.23], [10.57, 9.7, 28.33], [8.81, 7.94, 26.33], [10.57, 9.7, 25.43], [8.81, 9.69, 23.22], [10.57, 7.94, 23.19], [8.79, 7.94, 21.03], [10.57, 9.83, 19.92], [1.75, 7.94, 34.52], [3.52, 9.71, 33.55], [1.75, 9.7, 31.39], [3.51, 7.94, 31.39], [1.75, 7.94, 29.23], [3.52, 9.7, 28.33], [1.75, 7.94, 26.33], [3.52, 9.7, 25.43], [1.75, 9.69, 23.22], [3.49, 7.94, 23.25], [1.77, 7.94, 21.03], [3.61, 9.72, 19.92]], "largest_force_eV_per_A": 0.049}, "notes_on_the_results": {"warnings": ["ZrSiS has few states at its Fermi level, which its faces, strain or doping can therefore move, and it's calculated without spin–orbit coupling."]}, "run_times": ["structure search with the learned potential PET-MAD and D3 (188 atoms): 211 s on 16 vCPUs (Intel Xeon).", "r²SCAN+rVV10 relaxation of a slab in our DFT code, 5 runs (80 to 188 atoms): 89 to 897 s each on 16 vCPUs (AMD EPYC, Intel Xeon).", "r²SCAN+rVV10 single point of a slab in our DFT code, 2 runs (188 atoms): 275 to 350 s each on 60 vCPUs (Intel Xeon).", "r²SCAN+rVV10 single point of a slab in our DFT code, 3 runs (80 to 108 atoms): 70 to 157 s each on 16 vCPUs (Intel Xeon)."]}